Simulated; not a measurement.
{"formula": "SrMoO4", "space_group": "I4_1/a", "property": "formation and cohesive energy", "units": {"formation energy": "eV per atom", "cohesive energy": "eV per atom"}, "notes": ["The measured volume is a single paper's, mostly at room temperature, and other papers' can differ from it by 1 or 2%.", "These energies are for 0 K, without zero-point motion, and without spin–orbit coupling unless their method names it.", "The starting structure is a measured one from the Crystallography Open Database, with 12 atoms in the primitive cell.", "The ground states with a U are in PBE+U (U = 4.38 eV on Mo).", "A method without structure_from relaxed the crystal itself. Its time sums all of its runs on this crystal, with any search of magnetic orders. A method with structure_from starts from that ground state, whose runs its time leaves out, and so does one with relaxed_again_from, which then relaxes the crystal by its own method. Runs on elements and free atoms, which many crystals share, are mostly left out too. Machines differ, so like runs' times can differ severalfold. K-points are counted before symmetry."], "calculated": {"learned potentials": [{"method": "PET-MAD (a learned potential that was trained on r²SCAN), at its own relaxed structure and not DFT's", "program": "UPET 0.3.1; MACE 0.3.16; ASE 3.30", "values": {"formation energy": -2.774}, "vCPU_hours": 0.96, "longest_run": "The learned potentials MACE-MPA-0, PET-MAD, PET-OMat and PET-OMATPES, relaxation in each (70 atoms): 1.8 min on 4 vCPUs (AMD EPYC)", "time_is_shared_with": ["PET-OMATPES"]}, {"method": "PET-OMATPES (a learned potential that was trained on r²SCAN), at its own relaxed structure and not DFT's", "program": "UPET 0.3.1; MACE 0.3.16; ASE 3.30", "values": {"formation energy": -2.761}, "vCPU_hours": 0.96, "longest_run": "The learned potentials MACE-MPA-0, PET-MAD, PET-OMat and PET-OMATPES, relaxation in each (70 atoms): 1.8 min on 4 vCPUs (AMD EPYC)", "time_is_shared_with": ["PET-MAD"]}], "the local density approximation": [{"method": "LDA", "program": "our DFT code", "notes": ["Its PAW files were made for PBE, and in tests two programs' LDA formation energies typically differed by 0.01 eV per atom, and by 0.02 in oxides."], "values": {"formation energy": -2.852}, "vCPU_hours": 0.05, "longest_run": "Our DFT code, LDA single point (12 atoms, 75 k-points, spin-polarised): 14 s on 4 vCPUs (Intel Xeon)"}], "GGAs": [{"method": "BLYP", "program": "our DFT code", "values": {"formation energy": -2.749}, "vCPU_hours": 0.043, "longest_run": "Our DFT code, BLYP relaxation (12 atoms, 75 k-points, 9 steps): 17 s on 4 vCPUs (Intel Xeon)"}, {"method": "PBE", "program": "VASP 6.6.1", "values": {"formation energy": -2.579}}, {"method": "PBE", "program": "our DFT code", "values": {"formation energy": -2.578}, "vCPU_hours": 0.033, "longest_run": "Our DFT code, PBE relaxation (12 atoms, 75 k-points, 7 steps): 13 s on 4 vCPUs (Intel Xeon)"}, {"method": "PBEsol", "program": "our DFT code", "values": {"formation energy": -2.606}, "vCPU_hours": 0.057, "longest_run": "Our DFT code, PBEsol relaxation (12 atoms, 75 k-points, 6 steps): 28 s on 4 vCPUs (Intel Xeon)"}, {"method": "PBEsol", "program": "VASP 6.6.1", "values": {"formation energy": -2.612}}, {"method": "revPBE", "program": "our DFT code", "values": {"formation energy": -2.454}, "vCPU_hours": 0.068, "longest_run": "Our DFT code, revPBE relaxation (12 atoms, 75 k-points, 7 steps): 35 s on 4 vCPUs (Intel Xeon)", "notes_on_the_results": {"notes": ["Its formation energy is from fcc Sr (space group Fm-3m, ferromagnetic in revPBE, unlike the real metal), bcc Mo (space group Im-3m) and O₂ molecules."]}}, {"method": "RPBE", "program": "our DFT code", "values": {"formation energy": -2.457}, "vCPU_hours": 0.037, "longest_run": "Our DFT code, RPBE relaxation (12 atoms, 75 k-points, 8 steps): 15 s on 4 vCPUs (Intel Xeon)", "notes_on_the_results": {"notes": ["Its formation energy is from fcc Sr (space group Fm-3m, ferromagnetic in RPBE, unlike the real metal), bcc Mo (space group Im-3m) and O₂ molecules."]}}], "GGAs with dispersion forces": [{"method": "BEEF-vdW", "program": "VASP 6.6.1", "values": {"formation energy": -2.633}}, {"method": "optB86b-vdW", "program": "VASP 6.6.1", "values": {"formation energy": -2.735}}, {"method": "optB88-vdW", "program": "VASP 6.6.1", "values": {"formation energy": -2.834}}, {"method": "PBE+D3", "program": "our DFT code", "values": {"formation energy": -2.604}, "vCPU_hours": 0.03, "longest_run": "Our DFT code, PBE+D3 relaxation (12 atoms, 75 k-points, 5 steps): 9 s on 4 vCPUs (Intel Xeon)"}, {"method": "rev-vdW-DF2", "program": "VASP 6.6.1", "values": {"formation energy": -2.722}}, {"method": "revPBE+D3", "program": "our DFT code", "values": {"formation energy": -2.504}, "vCPU_hours": 0.032, "longest_run": "Our DFT code, revPBE+D3 relaxation (12 atoms, 75 k-points, 5 steps): 9 s on 4 vCPUs (Intel Xeon)"}, {"method": "rVV10", "program": "VASP 6.6.1", "values": {"formation energy": -2.772}}, {"method": "vdW-DF-cx", "program": "VASP 6.6.1", "values": {"formation energy": -2.659}}, {"method": "vdW-DF2", "program": "VASP 6.6.1", "values": {"formation energy": -2.95}}, {"method": "vdW-DF3-opt2", "program": "VASP 6.6.1", "values": {"formation energy": -2.753}}, {"method": "BEEF-vdW, with its ensemble's spread", "program": "VASP 6.6.1", "relaxed_again_from": "r²SCAN", "uncertainty_of_the_calculation": {"formation energy": 0.24}, "values": {"formation energy": -2.633}}], "meta-GGAs": [{"method": "LAK", "program": "VASP 6.6.1", "values": {"formation energy": -2.857}}, {"method": "MS2", "program": "VASP 6.6.1", "values": {"formation energy": -2.593}}, {"method": "revTPSS", "program": "VASP 6.6.1", "notes": ["In our tests this functional took one or more elements, which it isn't run on, to energies that seem too low by over 0.1 eV per atom. A compound could do the same."], "values": {"formation energy": -2.52}}, {"method": "r²SCAN", "program": "our DFT code", "values": {"formation energy": -2.772, "cohesive energy": 5.9}, "vCPU_hours": 0.05, "longest_run": "Our DFT code, r²SCAN single point (12 atoms, 75 k-points, spin-polarised): 14 s on 4 vCPUs (Intel Xeon)", "notes_on_the_results": {"notes": ["Its formation energy is from fcc Sr (space group Fm-3m, ferromagnetic in r²SCAN, unlike the real metal; the moments lower it by about 8 meV per atom), bcc Mo (space group Im-3m) and O₂ molecules."]}}, {"method": "r²SCAN", "program": "VASP 6.6.1", "values": {"formation energy": -2.781, "cohesive energy": 5.89}, "notes_on_the_results": {"notes": ["Its formation energy is from fcc Sr (space group Fm-3m, ferromagnetic in r²SCAN, unlike the real metal; the moments lower it by about 8 meV per atom), bcc Mo (space group Im-3m) and O₂ molecules."]}}, {"method": "r²SCAN", "program": "ABINIT 10.8.3", "notes": ["With this program's PAW files, the formation energies of some oxides, nitrides and fluorides lay 0.04 to 0.07 eV per atom from another program's in tests."], "values": {"formation energy": -2.764}, "notes_on_the_results": {"notes": ["Its formation energy is from fcc Sr (space group Fm-3m, ferromagnetic in r²SCAN, unlike the real metal; the moments lower it by about 8 meV per atom), bcc Mo (space group Im-3m) and O₂ molecules."]}}, {"method": "r²SCAN+D3", "program": "our DFT code", "values": {"formation energy": -2.788}, "vCPU_hours": 0.067, "longest_run": "Our DFT code, r²SCAN+D3 relaxation (12 atoms, 75 k-points, 5 steps): 18 s on 4 vCPUs (Intel Xeon)", "notes_on_the_results": {"notes": ["Its formation energy is from fcc Sr (space group Fm-3m, ferromagnetic in r²SCAN+D3, unlike the real metal; the moments lower it by about 8 meV per atom), bcc Mo (space group Im-3m) and O₂ molecules."]}}, {"method": "r²SCAN+D4", "program": "our DFT code", "values": {"formation energy": -2.802}, "vCPU_hours": 0.078, "longest_run": "Our DFT code, r²SCAN+D4 relaxation (12 atoms, 75 k-points, 5 steps): 38 s on 4 vCPUs (Intel Xeon)", "notes_on_the_results": {"notes": ["Its formation energy is from fcc Sr (space group Fm-3m, ferromagnetic in r²SCAN+D4, unlike the real metal; the moments lower it by about 8 meV per atom), bcc Mo (space group Im-3m) and O₂ molecules."]}}, {"method": "r²SCAN+rVV10", "program": "our DFT code", "values": {"formation energy": -2.807, "cohesive energy": 6.03}, "vCPU_hours": 0.19, "longest_run": "Our DFT code, r²SCAN+rVV10 relaxation (12 atoms, 75 k-points, 7 steps): 30 s on 16 vCPUs (AMD EPYC)", "notes_on_the_results": {"notes": ["Its formation energy is from fcc Sr (space group Fm-3m, ferromagnetic in r²SCAN+rVV10, unlike the real metal; the moments lower it by about 8 meV per atom), bcc Mo (space group Im-3m) and O₂ molecules."]}}, {"method": "SCAN", "program": "VASP 6.6.1", "values": {"formation energy": -2.781}, "notes_on_the_results": {"notes": ["Its formation energy is from fcc Sr (space group Fm-3m, ferromagnetic in SCAN, unlike the real metal), bcc Mo (space group Im-3m) and O₂ molecules."]}}], "functionals with a Hubbard U": [{"method": "PBE+U", "program": "our DFT code", "is_fitted_to_such_measurements": true, "notes": ["The reference energies of O₂, F₂, Cl₂ and each metal with a U, and most values of U, were fitted to measured formation enthalpies, which may have included this crystal's."], "values": {"formation energy": -2.649}, "vCPU_hours": 0.047, "longest_run": "Our DFT code, PBE+U relaxation (12 atoms, 75 k-points, 6 steps): 14 s on 4 vCPUs (Intel Xeon)"}], "hybrid functionals": [{"method": "B3LYP", "program": "our DFT code", "values": {"formation energy": -2.79}, "vCPU_hours": 0.66, "longest_run": "Our DFT code, B3LYP relaxation (12 atoms, 16 k-points, 6 steps): 1.7 min on 16 vCPUs (Intel Xeon)"}, {"method": "HSE06", "program": "our DFT code", "values": {"formation energy": -2.573}, "vCPU_hours": 0.29, "longest_run": "Our DFT code, HSE06 relaxation (12 atoms, 16 k-points, 5 steps): 36 s on 16 vCPUs (Intel Xeon)", "notes_on_the_results": {"notes": ["Its formation energy is from fcc Sr (space group Fm-3m, ferromagnetic in the lowest state that our search found in HSE06, unlike the real metal; the moments lower it by about 5 meV per atom), bcc Mo (space group Im-3m) and O₂ molecules."]}}, {"method": "HSE06", "program": "VASP 6.6.1", "values": {"formation energy": -2.579}}, {"method": "HSE06+D3", "program": "our DFT code", "values": {"formation energy": -2.583}, "vCPU_hours": 0.42, "longest_run": "Our DFT code, r²SCAN+rVV10 relaxation (12 atoms, 75 k-points, 7 steps): 30 s on 16 vCPUs (AMD EPYC)", "notes_on_the_results": {"notes": ["Its formation energy is from fcc Sr (space group Fm-3m, ferromagnetic in the lowest state that our search found in HSE06+D3, unlike the real metal; the moments lower it by about 5 meV per atom), bcc Mo (space group Im-3m) and O₂ molecules."]}}, {"method": "HSEsol", "program": "our DFT code", "values": {"formation energy": -2.618}, "vCPU_hours": 0.69, "longest_run": "Our DFT code, HSEsol relaxation (12 atoms, 16 k-points, 6 steps): 77 s on 16 vCPUs (Intel Xeon)", "notes_on_the_results": {"notes": ["Its formation energy is from fcc Sr (space group Fm-3m, ferromagnetic in the lowest state that our search found in HSEsol, unlike the real metal), bcc Mo (space group Im-3m) and O₂ molecules."]}}, {"method": "PBE0", "program": "our DFT code", "values": {"formation energy": -2.59}, "vCPU_hours": 0.87, "longest_run": "Our DFT code, PBE0 single point with band energies (12 atoms, 32 k-points, bands at 2 k-points): 2.4 min on 16 vCPUs (Intel Xeon)"}, {"method": "r²SCAN0", "program": "our DFT code", "values": {"formation energy": -2.717}, "vCPU_hours": 0.58, "longest_run": "Our DFT code, r²SCAN0 relaxation (12 atoms, 16 k-points, 5 steps): 95 s on 16 vCPUs (Intel Xeon)", "notes_on_the_results": {"notes": ["Its formation energy is from fcc Sr (space group Fm-3m, ferromagnetic in the lowest state that our search found in r²SCAN0, unlike the real metal), bcc Mo (space group Im-3m) and O₂ molecules."]}}, {"method": "r²SCANh", "program": "our DFT code", "values": {"formation energy": -2.749}, "vCPU_hours": 0.44, "longest_run": "Our DFT code, r²SCANh single point with band energies (12 atoms, 32 k-points, bands at 2 k-points): 58 s on 16 vCPUs (Intel Xeon)", "notes_on_the_results": {"notes": ["Its formation energy is from fcc Sr (space group Fm-3m, ferromagnetic in the lowest state that our search found in r²SCANh, unlike the real metal; the moments lower it by about 15 meV per atom), bcc Mo (space group Im-3m) and O₂ molecules."]}}], "the RPA": [{"method": "RPA", "program": "VASP 6.6.1", "structure_from": "r²SCAN", "uncertainty_of_the_calculation": {"formation energy": 0.03, "cohesive energy": 0.05}, "notes": ["The RPA's orbitals, r²SCAN's and not PBEsol's, were chosen here partly because they matched measured energies and volumes slightly better, in tests that may have included this crystal."], "values": {"formation energy": -2.65, "cohesive energy": 5.6}}], "quantum Monte Carlo and coupled clusters": [{"method": "AFQMC", "program": "Our DFT code; VASP 6.6.1", "structure_from": "r²SCAN", "uncertainty_of_the_calculation": {"cohesive energy": 0.1}, "notes": ["Our DFT code calculated the energy by auxiliary-field quantum Monte Carlo (AFQMC) for the structure that r²SCAN relaxed, in a supercell of 12 atoms at one k-point, with a basis made from PBEsol's orbitals. VASP carried it to the infinite crystal by the random-phase approximation (RPA) on Hartree–Fock orbitals."], "values": {"cohesive energy": 5.87}}, {"method": "diffusion Monte Carlo", "program": "QMCPACK 4.4.0; Quantum ESPRESSO 7.5", "structure_from": "r²SCAN", "uncertainty_of_the_calculation": {"cohesive energy": 0.09}, "notes": ["In our tests, compounds of Nb, Mo, Rh, Pd, W and Pt were bound too weakly, by up to 1.5 eV for each such atom, so the cohesive energy of SrMoO₄ may be up to 0.25 eV per atom too low, beyond its error."], "values": {"cohesive energy": 5.76}}]}, "without_a_value": [{"methods": ["AM05 in VASP"], "why": "It ran, and gave no value of this that we count. Its report says: Elemental O couldn't be calculated in AM05, so there is no formation energy."}, {"methods": ["r²SCAN-L in VASP"], "why": "Our set-up doesn't run it."}, {"methods": ["OFR2 in VASP"], "why": "Our set-up doesn't run it."}]}